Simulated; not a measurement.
{"formula": "AgMnF6", "space_group": "I4/mmm", "property": "magnetic ground state among collinear orders", "method": {"name": "r²SCAN+U (U = 1.7 eV on Mn)", "program": "dft", "known_error": "On oxides and halides with a U in our tests, it told rightly whether a magnet has a net moment or is an antiferromagnet in 158 of 184, missed measured ordered moments by 0.3 μB on average, and gave an order to 10 of 11 that really have none. Its competing phases and elements may have used any of our builds. Put on one zero, their energies agreed within 0.13 meV per atom in nine of ten, but about one magnetic run in fifty ended in another state."}, "notes": ["The moments are spins alone, and a site's is that within a sphere whose radius is about 0.4 of its atom's shortest bond.", "A label such as F2 counts that element's sites, in the structure's order."], "caution": "Some of these results are doubtful; see the notes after them.", "values": {"magnetic_order": "antiferromagnetic", "kind_of_order_is_decided_in_this_method": true, "net_moment_μB_per_formula_unit": 0.0, "site_moments_μB": {"Ag": [0.62, -0.62], "Mn": [2.57, -2.57], "F2": [0.07, -0.07], "F1": [0.03, -0.03]}, "list_of_orders": [{"order": "parallel spins", "energy_meV_per_magnetic_atom": 0}, {"order": "the ground state's order (spins opposed in none of the Ag–Mn pairs at 3.88 Å and half at 4.04 Å)", "energy_meV_per_magnetic_atom": 1.4}, {"order": "spins opposed in none of the Ag–Mn pairs at 3.88 Å and all at 4.04 Å", "energy_meV_per_magnetic_atom": 5.9}, {"order": "Ag opposed to Mn (spins opposed in all of the Ag–Mn pairs at 3.88 Å and all at 4.04 Å)", "energy_meV_per_magnetic_atom": 37}]}, "structure": {"cell": {"a": 5.533, "c": 8.3}, "sites": [["Ag", "2a", 0, 0, 0], ["Mn", "2b", 0, 0, 0.5], ["F", "4e", 0, 0, 0.2845], ["F", "8h", 0.2661, 0.2661, 0]], "relaxed_in": "r²SCAN+U (U = 1.7 eV on Mn)", "starting_structure": "a calculated one from the Alexandria database"}, "ground_state": {"method": "r²SCAN+U", "program": "dft", "energy_above_hull_meV_per_atom": 58}, "notes_on_the_results": {"notes": ["By their coarse meshes of k-points, the list's energies can be several meV off.", "The crystal's relaxation began in space group Fm-3m with 8 atoms in the primitive cell, and didn't keep that symmetry.", "The crystal lies 58 meV per atom above another structure of this formula, one from our own calculations in space group P-1.", "Spins are parallel out to 3.91 Å, and opposed in all of the Ag–Mn pairs at 4.15 Å and in none of the Ag–Ag pairs at 5.53 Å. The spins form alternating (001) layers, 4.1 Å apart. In the usual cubic axes of the undistorted crystal, they are (100) layers. The pairs that F bridges at over 140° are Ag–F–Mn at 3.91 Å (180°), all parallel; and Ag–F–Mn at 4.15 Å (180°), all opposed.", "This is the lowest state found from 29 collinear starts. The list's distances and energies, per Ag or Mn atom, are from rougher runs with fewer k-points, on one structure from earlier in the search, far from the final one. With the two compared states relaxed and with the full k-points, this state lies 15.5 meV per Ag or Mn atom below parallel spins. The list leaves out further states, from +37 up.", "This order ends lower than in the list, after a relaxation that strains the crystal by up to 3.1% and shifts atoms by up to 0.09 Å.", "The starting structure's symmetry leaves electrons in a partly filled degenerate level, so strains that split it were tried too, and led to this state. Parallel spins weren't found with the same distortion, so the small difference between the two may hold more than a coupling of the spins.", "The electrons with a U may settle in several states, and this is the lowest that a search found in this cell.", "The crystal has moments on Ag, which has no U, and in our tests on such compounds so narrow a gap in r²SCAN+U was typically a seventh of HSE06's."]}}